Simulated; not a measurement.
{"formula": "Zn2MnO4", "space_group": "P4_322", "property": "lattice thermal conductivity", "of": {"temperature_K": 300}, "method": {"name": "the phonons' Boltzmann equation with three-phonon, four-phonon and isotope scattering but none by spins, and wave-like tunnelling between branches, on forces from r²SCAN+U", "program": "The DFT code, phono3py 4.13 and FourPhonon 1.3, with our own scripts for the force constants", "known_error": "In our test of r²SCAN near 300 K on 44 crystals that are bonded in three dimensions, it lay typically 13% above single crystals' measured values and 50% above polycrystals', and one in ten was off by a factor of 2. None of those was a metal or a magnet, or held hydrogen."}, "notes": ["The conductivity is a mean over directions, for the perfect lattice as it is at 0 K, whether or not that survives to this temperature.", "The force constants were fitted to the forces in 26 randomly displaced supercells, with Born charges found by perturbation theory with PBEsol+U, on the crystal as relaxed in that, with a U of 3.9 eV on Mn.", "The forces are those of the antiferromagnetic state that was calculated, at 0 K. Heat that the spins carry is left out, and so is their scattering of phonons. That scattering would lower the lattice's part, above all where the spins are disordered. In our test at 300 K, MnF₂, MnO and MnTe, and NiO and Fe₂O₃ with a U, came out at 0.7 to 1.4 times their measured conductivities, but Cr₂O₃ at 3.4 times.", "The strongest bonds set the cubic forces' share, which says little of a loosely held atom.", "The carriers' medians are weighted by the heat that each mode carries, and that of the free path needn't be the product of the other two. These medians follow whichever modes still carry the heat, so more scattering can raise them.", "Branches are counted from the lowest at each wavevector.", "The phonons' mesh has 245 wavevectors, and a listed mode's share of the heat is that of all its equivalent wavevectors together. The modes nearest Γ also stand for the longer waves that the mesh misses, so their shares, and those of the lowest frequencies, depend on the mesh.", "Tunnelling between branches is in the conductivity, and is left out of the shares of the heat and of the medians.", "The crystal is taken as perfectly ordered, and any mixing of its elements on one kind of site, as in a solid solution, would usually lower the conductivity, and greatly if their masses differ widely.", "An element's sites are numbered in the order in which the structure lists them.", "The heat capacity and the diffusivity too are the vibrations' alone.", "Wavevectors q are in the reciprocal axes of the conventional cell.", "The remaining notes are on the crystal's structure and ground state.", "In our tests on oxides, the gap in r²SCAN with a U missed measured ones by 0.5 eV on average, and was about as often too wide as too narrow.", "r²SCAN+U can choose the wrong magnetic order, or give one to a crystal that really has none."], "values": {"conductivity_W_per_m_K": 12, "conductivity_by_axis_W_per_m_K": {"a": 12, "b": 12, "c": 13}, "isotopically_pure_conductivity_W_per_m_K": 12, "conductivity_in_100_nm_grains_W_per_m_K": 4.9, "conductivity_by_axis_within_one_100_nm_grain_W_per_m_K": {"a": 4.8, "b": 4.8, "c": 5.1}, "frequency_below_which_heat_is_carried_in_100_nm_grains_cm-1": {"50%": 73, "90%": 176}, "percent_of_heat_by_the_lowest_three_branches_in_100_nm_grains": 78, "lattice_thermal_diffusivity_mm2_per_s": 4.0, "isochoric_heat_capacity_MJ_per_m3_K": 3.05, "heat_carriers": {"median_free_path_nm": 170, "median_speed_km_per_s": 3.6, "median_lifetime_ps": 41, "percent_of_heat_capacity_that_carries_half_the_heat": 0.27}, "frequency_below_which_heat_is_carried_cm-1": {"50%": 57, "90%": 94}, "percent_of_heat_by_frequency_cm-1": {"0 to 40": 30, "40 to 60": 29, "60 to 80": 17, "80 to 100": 16, "100 to 120": 2, "120 to 140": 1, "over 140": 5}, "percent_of_heat_by_branch": {"1": 27, "2": 37, "3": 27, "4": 2, "5": 1, "6": 0, "7 to 84": 6}, "modes_that_carry_the_most_heat": [{"branch": 3, "at": "q = (1/7, 0, 0)", "equivalent_wavevectors": 4, "frequency_cm-1": 57, "speed_km_per_s": 6.9, "lifetime_ps": 51, "percent_of_heat": 8.8}, {"branch": 2, "at": "q = (1/7, 0, 0)", "equivalent_wavevectors": 4, "frequency_cm-1": 32, "speed_km_per_s": 3.9, "lifetime_ps": 150, "percent_of_heat": 8.5}, {"branch": 3, "at": "q = (1/7, 0, 1/5)", "equivalent_wavevectors": 8, "frequency_cm-1": 80, "speed_km_per_s": 6.6, "lifetime_ps": 26, "percent_of_heat": 7.0}, {"branch": 2, "at": "q = (1/7, 0, 1/5)", "equivalent_wavevectors": 8, "frequency_cm-1": 40, "speed_km_per_s": 3.4, "lifetime_ps": 76, "percent_of_heat": 5.6}, {"branch": 1, "at": "q = (0, 0, 1/5)", "equivalent_wavevectors": 2, "frequency_cm-1": 32, "speed_km_per_s": 3.9, "lifetime_ps": 170, "percent_of_heat": 4.8}, {"branch": 3, "at": "q = (0, 0, 1/5)", "equivalent_wavevectors": 2, "frequency_cm-1": 51, "speed_km_per_s": 6.2, "lifetime_ps": 56, "percent_of_heat": 4.0}, {"branch": 2, "at": "q = (0, 0, 1/5)", "equivalent_wavevectors": 2, "frequency_cm-1": 32, "speed_km_per_s": 3.8, "lifetime_ps": 140, "percent_of_heat": 3.9}, {"branch": 1, "at": "q = (1/7, 0, 0)", "equivalent_wavevectors": 4, "frequency_cm-1": 24, "speed_km_per_s": 3.1, "lifetime_ps": 100, "percent_of_heat": 3.5}], "heat_capacity_weighted_anharmonic_linewidth_percent_of_frequency": 1.8, "cubic_forces_at_classical_thermal_displacements_percent_of_harmonic": 15, "four_phonon_percent_of_heat_carrying_phonons_scattering": 5, "tunnelling_percent_of_conductivity": 4}, "structure": {"cell": {"a": 5.926, "c": 8.234}, "sites": [["Zn", "4a", 0, 0.2451, 0], ["Zn", "4c", 0.25, 0.25, 0.625], ["Mn", "4b", 0.5, 0.2523, 0], ["O", "8d", 0.0318, 0.271, 0.2522], ["O", "8d", 0.2686, 0.4833, 0.0185]], "relaxed_in": "r²SCAN+U (U = 1.7 eV on Mn)", "starting_structure": "a guess, made by putting other elements into another crystal's structure, and relaxing or resizing it with learned potentials"}, "ground_state": {"method": "r²SCAN+U", "program": "dft", "energy_above_hull_meV_per_atom": 0, "magnetic_order": "antiferromagnetic"}, "notes_on_the_results": {"notes": ["The conductivity would be 5% higher without four-phonon scattering, and unchanged in the relaxation-time approximation.", "Our own correction for the longest sound waves, which phono3py's mesh samples poorly, gives 23% of the conductivity.", "The grains' walls are taken to scatter every phonon. The conductivity in grains includes 0.47 W/(m K) of tunnelling, which was calculated again with the walls' scattering added to the modes' widths. The values by axis within one grain include tunnelling.", "Tunnelling isn't calculated again for the mean values without four-phonon scattering and with one isotope of each element, but is held at 0.47 W/(m K).", "By the fitted force constants, the lowest optical mode at Γ is 105 cm⁻¹, moving the atoms mostly perpendicular to c, with 93% of its kinetic energy on Zn (67% on Zn1 and 25% on Zn2); and the lowest mode of the waves that double the cell, at Z, is 74 cm⁻¹, moving the atoms mostly perpendicular to c, with 62% of its kinetic energy on Zn (32% on Zn1 and 31% on Zn2), 20% on O (10% on O1 and 10% on O2) and 17% on Mn. A mode can be low because its atoms are heavy, so these shares needn't show which atom is held most loosely.", "A separate calculation of its harmonic spectrum, by frozen waves, found no imaginary mode at its own wavevectors."]}, "run_times": {"this_property": ["Drawing of randomly displaced supercells: 5 s on 4 vCPUs (Intel Xeon).", "r²SCAN+U single point, 30 runs (spin-polarised): from 45 s (168 atoms, 4 k-points) to 6.4 min (280 atoms, 2×2×2 k-mesh) on 16 vCPUs (AMD EPYC), summing to 74 min.", "PBEsol+U single point (56 atoms, 3×3×3 k-mesh, spin-polarised): 38 s on 4 vCPUs (AMD EPYC).", "PBEsol+U single point (56 atoms, 5×5×5 k-mesh, spin-polarised): 38 s on 16 vCPUs (AMD EPYC).", "PBEsol+U relaxation (56 atoms, 3×3×3 k-mesh, spin-polarised, 5 steps): 22 s on 16 vCPUs (AMD EPYC).", "PBEsol+U single point with band energies, 2 runs (56 atoms, 5×5×5 k-mesh, spin-polarised): 60 s (bands at 52 k-points) and 1.7 min (bands at 47 k-points) on 16 vCPUs (AMD EPYC).", "PBEsol+U DFPT permittivity and Born charges with their ground state (56 atoms, 36 k-points, further k-points of its own for the field's response, spin-polarised): 1.9 min on 16 vCPUs (AMD EPYC).", "phono3py and FourPhonon, phonon Boltzmann transport with three-phonon scattering and randomly sampled four-phonon processes, after a fit of force constants to given forces (28 atoms, 245 three-phonon q-points): 4.6 min on 16 vCPUs (AMD EPYC).", "Together these used 23 vCPU-hours."]}}